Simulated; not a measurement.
{"series": "Ions by the loss of X from NBr2X, in the gas", "what_changes": "the ligand X", "about": "These values are gathered from the members' own records, and the series may have further members that aren't given here. A pair of members is compared in the methods that have both. The methods disagree on it if two put it in opposite orders, each by more than any stated margin, and it's otherwise too close to tell if one is within that margin. Signs are counted likewise. A percentage is null where the mean size is within the margin. Agreement between methods doesn't show that they're right.", "quantities": [{"quantity": "the threshold at 0 K of dissociative attachment, with the electron on what is lost, in eV", "methods_and_checks": ["A threshold is the least energy that an electron has to bring for the parts at rest, with no barrier or resonance calculated, and a negative one means that the step gives out energy. Single points in PySCF, in a triple-zeta basis with diffuse functions (quadruple zeta for CCSD(T)), on ωB97X-D3(BJ) structures, with a shared spin–orbit shift and, unless the value is vertical, zero-point energy. A member may never have been made. Each ion has the lowest form that any start reached. Other isomers weren't searched for, and may lie lower. Thresholds of attachment aren't checked against measurements."], "members": [{"member": "e⁻ + NHBr2 → NBr2 + H⁻ (X = H)", "ωB97M-V": 2.77, "PBE0-D3(BJ)": 2.73, "r²SCAN-D4": 2.52, "B2GP-PLYP-D3(BJ)": 2.92, "CCSD(T)": 2.78}, {"member": "e⁻ + NClBr2 → NBr2 + Cl⁻ (X = Cl)", "ωB97M-V": -1.95, "PBE0-D3(BJ)": -2.01, "r²SCAN-D4": -2.13, "B2GP-PLYP-D3(BJ)": -1.96, "CCSD(T)": -1.94}, {"member": "e⁻ + NBr3 → NBr2 + Br⁻ (X = Br)", "ωB97M-V": -2.12, "PBE0-D3(BJ)": -2.18, "r²SCAN-D4": -2.3, "B2GP-PLYP-D3(BJ)": -2.06, "CCSD(T)": -2.08}], "agreement": {"margin": 0.05, "all methods": {"on_each_member's_sign": {"agree": 3, "disagree": 0}, "on_each_pair's_order": {"agree": 3, "disagree": 0}}, "PBE0-D3(BJ) against ωB97M-V": {"on_each_member's_sign": {"agree": 3, "disagree": 0}, "on_each_pair's_order": {"agree": 3, "disagree": 0}, "mean_difference": -0.0533, "mean_absolute_difference_as_percent_of_the_mean_size": 2.3, "mean_absolute_difference_in_changes_between_members_as_percent_of_their_mean_size": 0.4}, "r²SCAN-D4 against ωB97M-V": {"on_each_member's_sign": {"agree": 3, "disagree": 0}, "on_each_pair's_order": {"agree": 3, "disagree": 0}, "mean_difference": -0.203, "mean_absolute_difference_as_percent_of_the_mean_size": 8.9, "mean_absolute_difference_in_changes_between_members_as_percent_of_their_mean_size": 1.4}, "B2GP-PLYP-D3(BJ) against ωB97M-V": {"on_each_member's_sign": {"agree": 3, "disagree": 0}, "on_each_pair's_order": {"agree": 3, "disagree": 0}, "mean_difference": 0.0667, "mean_absolute_difference_as_percent_of_the_mean_size": 3.2, "mean_absolute_difference_in_changes_between_members_as_percent_of_their_mean_size": 3.3}, "CCSD(T) against ωB97M-V": {"on_each_member's_sign": {"agree": 3, "disagree": 0}, "on_each_pair's_order": {"agree": 3, "disagree": 0}, "mean_difference": 0.02, "mean_absolute_difference_as_percent_of_the_mean_size": 0.9, "mean_absolute_difference_in_changes_between_members_as_percent_of_their_mean_size": 0.6}}}, {"quantity": "the threshold at 0 K of dissociative ionisation, in eV", "methods_and_checks": ["A threshold is the least energy that an electron has to bring for the parts at rest, with no barrier or resonance calculated, and a negative one means that the step gives out energy. Single points in PySCF, in a triple-zeta basis with diffuse functions (quadruple zeta for CCSD(T)), on ωB97X-D3(BJ) structures, with a shared spin–orbit shift and, unless the value is vertical, zero-point energy. A member may never have been made. Each ion has the lowest form that any start reached. Other isomers weren't searched for, and may lie lower. The check that follows covers only the members that are marked as within it. On 16 measured thresholds of dissociative ionisation (of halomethanes, three hydrides and three carbonyls), ωB97M-V is off by a mean of 0.25 eV (2.1%), which passes the limit of 3% that was set beforehand, as do its trends."], "members": [{"member": "e⁻ + NHBr2 → NBr2⁺ + H + 2 e⁻ (X = H)", "ωB97M-V": 13.12, "PBE0-D3(BJ)": 12.94, "r²SCAN-D4": 12.76, "B2GP-PLYP-D3(BJ)": 12.9, "CCSD(T)": 13.02}, {"member": "e⁻ + NClBr2 → NBr2⁺ + Cl + 2 e⁻ (X = Cl)", "ωB97M-V": 11.23, "PBE0-D3(BJ)": 11.14, "r²SCAN-D4": 11.01, "B2GP-PLYP-D3(BJ)": 11.02, "CCSD(T)": 11.1}, {"member": "e⁻ + NBr3 → NBr2⁺ + Br + 2 e⁻ (X = Br)", "ωB97M-V": 10.7, "PBE0-D3(BJ)": 10.7, "r²SCAN-D4": 10.6, "B2GP-PLYP-D3(BJ)": 10.65, "CCSD(T)": 10.7}], "agreement": {"margin": 0.05, "all methods": {"on_each_member's_sign": {"agree": 3, "disagree": 0}, "on_each_pair's_order": {"agree": 3, "disagree": 0}}, "PBE0-D3(BJ) against ωB97M-V": {"on_each_member's_sign": {"agree": 3, "disagree": 0}, "on_each_pair's_order": {"agree": 3, "disagree": 0}, "mean_difference": -0.09, "mean_absolute_difference_as_percent_of_the_mean_size": 0.8, "mean_absolute_difference_in_changes_between_members_as_percent_of_their_mean_size": 7.4}, "r²SCAN-D4 against ωB97M-V": {"on_each_member's_sign": {"agree": 3, "disagree": 0}, "on_each_pair's_order": {"agree": 3, "disagree": 0}, "mean_difference": -0.227, "mean_absolute_difference_as_percent_of_the_mean_size": 1.9, "mean_absolute_difference_in_changes_between_members_as_percent_of_their_mean_size": 10.7}, "B2GP-PLYP-D3(BJ) against ωB97M-V": {"on_each_member's_sign": {"agree": 3, "disagree": 0}, "on_each_pair's_order": {"agree": 3, "disagree": 0}, "mean_difference": -0.16, "mean_absolute_difference_as_percent_of_the_mean_size": 1.4, "mean_absolute_difference_in_changes_between_members_as_percent_of_their_mean_size": 7.0}, "CCSD(T) against ωB97M-V": {"on_each_member's_sign": {"agree": 3, "disagree": 0}, "on_each_pair's_order": {"agree": 3, "disagree": 0}, "mean_difference": -0.0767, "mean_absolute_difference_as_percent_of_the_mean_size": 0.7, "mean_absolute_difference_in_changes_between_members_as_percent_of_their_mean_size": 5.4}}}, {"quantity": "the threshold at 0 K of dissociative attachment, with the electron on what remains, in eV", "methods_and_checks": ["A threshold is the least energy that an electron has to bring for the parts at rest, with no barrier or resonance calculated, and a negative one means that the step gives out energy. Single points in PySCF, in a triple-zeta basis with diffuse functions (quadruple zeta for CCSD(T)), on ωB97X-D3(BJ) structures, with a shared spin–orbit shift and, unless the value is vertical, zero-point energy. A member may never have been made. Each ion has the lowest form that any start reached. Other isomers weren't searched for, and may lie lower. Thresholds of attachment aren't checked against measurements."], "members": [{"member": "e⁻ + NHBr2 → NBr2⁻ (as loosely held pieces) + H (X = H)", "note": "NBr2⁻ has 1 stretched or broken N–Br bond (4.89 Å). Without the long bond, its pieces are NBr (Hirshfeld charge -0.16) and Br (Hirshfeld charge -0.83). So this value isn't comparable with an intact ion's.", "ωB97M-V": 1.22, "PBE0-D3(BJ)": 1.05, "r²SCAN-D4": 0.86, "B2GP-PLYP-D3(BJ)": 1.12, "CCSD(T)": 1.2}, {"member": "e⁻ + NClBr2 → NBr2⁻ (as loosely held pieces) + Cl (X = Cl)", "note": "NBr2⁻ has 1 stretched or broken N–Br bond (4.89 Å). Without the long bond, its pieces are NBr (Hirshfeld charge -0.16) and Br (Hirshfeld charge -0.83). So this value isn't comparable with an intact ion's.", "ωB97M-V": -0.67, "PBE0-D3(BJ)": -0.76, "r²SCAN-D4": -0.89, "B2GP-PLYP-D3(BJ)": -0.75, "CCSD(T)": -0.72}, {"member": "e⁻ + NBr3 → NBr2⁻ (as loosely held pieces) + Br (X = Br)", "note": "NBr2⁻ has 1 stretched or broken N–Br bond (4.89 Å). Without the long bond, its pieces are NBr (Hirshfeld charge -0.16) and Br (Hirshfeld charge -0.83). So this value isn't comparable with an intact ion's.", "ωB97M-V": -1.2, "PBE0-D3(BJ)": -1.19, "r²SCAN-D4": -1.3, "B2GP-PLYP-D3(BJ)": -1.13, "CCSD(T)": -1.13}], "agreement": {"margin": 0.05, "all methods": {"on_each_member's_sign": {"agree": 3, "disagree": 0}, "on_each_pair's_order": {"agree": 3, "disagree": 0}}, "PBE0-D3(BJ) against ωB97M-V": {"on_each_member's_sign": {"agree": 3, "disagree": 0}, "on_each_pair's_order": {"agree": 3, "disagree": 0}, "mean_difference": -0.0833, "mean_absolute_difference_as_percent_of_the_mean_size": 8.7, "mean_absolute_difference_in_changes_between_members_as_percent_of_their_mean_size": 7.4}, "r²SCAN-D4 against ωB97M-V": {"on_each_member's_sign": {"agree": 3, "disagree": 0}, "on_each_pair's_order": {"agree": 3, "disagree": 0}, "mean_difference": -0.227, "mean_absolute_difference_as_percent_of_the_mean_size": 22.0, "mean_absolute_difference_in_changes_between_members_as_percent_of_their_mean_size": 10.7}, "B2GP-PLYP-D3(BJ) against ωB97M-V": {"on_each_member's_sign": {"agree": 3, "disagree": 0}, "on_each_pair's_order": {"agree": 3, "disagree": 0}, "mean_difference": -0.0367, "mean_absolute_difference_as_percent_of_the_mean_size": 8.1, "mean_absolute_difference_in_changes_between_members_as_percent_of_their_mean_size": 7.0}, "CCSD(T) against ωB97M-V": {"on_each_member's_sign": {"agree": 3, "disagree": 0}, "on_each_pair's_order": {"agree": 3, "disagree": 0}, "mean_difference": 0.0, "mean_absolute_difference_as_percent_of_the_mean_size": 4.5, "mean_absolute_difference_in_changes_between_members_as_percent_of_their_mean_size": 5.0}}}]}